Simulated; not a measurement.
{"material": "R-3m PtCoO₂(0001) on Pnma SrNbO₃(010)", "family": "joints between two conductors", "design": {"substrate": "SrNbO3", "film": "PtCoO2", "fit": 1}, "method": "One abrupt interface between two stoichiometric slabs in vacuum, at 0 K, with the film strained to the substrate. Indices are on the axes of each space group's standard setting. Each crystal was relaxed beforehand in r²SCAN+rVV10 in VASP. The learned potential PET-MAD ranked its faces and endings, and with D3 chose the arrangement, and but for magnetic metals and some other magnets set the film's thinning and inner displacements and each slab's far face, which DFT holds as they are. r²SCAN+rVV10 in our DFT code (PAW, 480 eV, dipole correction) relaxed up to 6 Å on each side of the interface, and the same atoms of each slab alone, for up to three pairs of endings. The values are those of the pair with the highest work of separation less the cost of its two cuts, which is the potential's less what the bare slabs gain in DFT.", "check_against_measurements": {"summary": "The works were compared with published values for 30 pairs. The 6 pairs of solid elements, whose values rest on estimated surface energies, were 0.27 J/m² off (root mean square), but the 24 of a metal on a carbide, nitride or boride, mostly measured as liquid drops and then raised by 28% (the median by which the solid metals' calculated surface energies exceed their liquids' measured surface tensions), were 1.3 J/m² too high on average, and their differences hardly beat predicting none (1.15 against 1.26 J/m²). The work functions of 41 faces, nearly all of elements, were 0.31 eV off, and 0.11 eV too low on average. Works between other compounds, and the distance, are unchecked. About a fifth of the library was added after this comparison: most of its magnets, ordered alloys and semimetals, every crystal of over 24 atoms, and those with Pr, Nd or a noble gas.", "properties": {"work of separation": {"bar": "missed, with an error in a change of 1.18 J/m², against a bar of 0.45 and 1.44 for predicting no change", "least_change_taken_as_resolved": "1.45 J/m²"}, "contact potential": {"bar": "missed, with an error in a change of 0.41 eV, against a bar of 0.30 and 0.82 for predicting no change", "least_change_taken_as_resolved": "0.45 eV"}}}, "warnings": ["SrNbO₃ is taken to have no magnetic order, and so has no spin here, whether or not r²SCAN would give it a moment.", "Nothing tests how far the two crystals would react in time, or whether this interface could be grown. Other faces, endings or oxygen contents can give very different values."], "substrate": {"formula": "SrNbO3", "space_group": "Pnma", "lattice_lengths_A": [5.676, 8.051, 5.684], "face": "(010)", "cells_in_the_ending": 1, "outer_planes_before_relaxing": "Nb₂O₄, Sr₂O₂ at 2.1 Å", "on_the_relaxed_bare_face": "each element's outermost atom lies at a depth of 0.0 Å for O, 0.1 Å for Nb and 1.9 Å for Sr", "bare_work_function_eV": 2.02}, "film": {"formula": "PtCoO2", "space_group": "R-3m", "lattice_lengths_A": [2.815, 2.815, 17.819], "face": "(0001)", "cells_in_the_ending": 1, "outer_planes_before_relaxing": "Pt, O at 2.0 Å, Co at 3.0 Å", "on_the_relaxed_bare_face": "each element's outermost atom lies at a depth of 0.0 Å for Pt, 2.1 Å for O and 3.1 Å for Co", "note": "The lattice lengths are the unstrained crystal's, and the bare levels the strained film's.", "bare_work_function_eV": 5.59}, "fit": "15 cells of PtCoO₂(0001) on 3 of SrNbO₃(010), with [1-210] along [10-1], in 96.8 Å² and 210 atoms; the film is strained by −1.2% and −4.9% in the plane and +1.4% along its normal", "values": {"work_of_separation_J_per_m2": 4.04, "shortest_distance_across_A": 2.22, "contact_potential_eV": 3.57}, "standard_errors": {"work_of_separation_J_per_m2": 0.01, "contact_potential_eV": 1.04, "shortest_distance_across_A": 0.03}, "definitions": {"work_of_separation_J_per_m2": "The energy to part the interface into two relaxed slabs, with the film still strained.", "shortest_distance_across_A": "The shortest distance between an atom of the substrate and one of the film.", "contact_potential_eV": "The film's work function less the substrate's, on the bare faces that join.", "standard_errors": "Rough allowances for tied endings, a field in a slab, charge in r²SCAN's bands or a semimetal's gap on the k-mesh. They aren't statistical, and leave out the method's own error."}, "search": ["the learned potential PET-MAD, with D3's dispersion, relaxed 64 placings of 4 pairs of endings, and has a work of separation of 3.88 J/m² for this one", "SrNbO₃ ends, before relaxing and in one cell of its face, in Nb₂O₄, Sr₂O₂ at 2.1 Å", "PtCoO₂ ends, before relaxing and in one cell of its face, in Pt, O at 2.0 Å, Co at 3.0 Å"], "other_endings": ["in the same DFT with SrNbO₃ ending in Sr₂O₂, Nb₂O₄ at 2.0 Å and PtCoO₂ ending in O, Co at 1.0 Å, O at 1.9 Å, which ranks 0.03 J/m² behind: contact potential +5.65 eV and work of separation 4.07 J/m², with a bare work function of 2.31 eV for SrNbO₃, a bare work function of 7.95 eV for PtCoO₂ and O–Sr nearest across (its joined cell's furthest atom, of Sr, moved 1.00 Å)", "in the same DFT with PtCoO₂ ending in O, Co at 1.0 Å, O at 1.9 Å, which ranks 0.20 J/m² behind: contact potential +5.93 eV and work of separation 3.90 J/m², with a bare work function of 7.95 eV for PtCoO₂ and O–Nb nearest across (its joined cell's furthest atom, of O, moved 0.51 Å)", "another pair of endings ties with the first, in this ranking or in the potential's alone, so its values could have come first"], "bonding": "shortest distance across 2.22 Å (Pt–O, the film's atom first); contacts within 1.17 times their covalent radii and 0.7 Å of both atoms' shortest: Pt–O 1.0 per nm² at 2.22 Å, Pt–Nb 12.4 per nm² at 2.37–2.77 Å", "structure": {"cell_A": [[5.676, 5.684, 0.0], [-11.352, 5.684, 0.0], [0.0, 0.0, 35.84]], "symbols": "Sr Sr O O O O Nb Nb O O Sr Sr O O O O Nb Nb O O Sr Sr O O O O Nb Nb O O Sr Sr O O O O Nb Nb O O Sr Sr O O O O Nb Nb O O Sr Sr O O O O Nb Nb O O Sr Sr O O O O Nb Nb O O Sr Sr O O O O Nb Nb O O Sr Sr O O O O Nb Nb O O O Co O Pt O Co O Pt O Co O Pt O Co O Pt O Co O Pt O Co O Pt O Co O Pt O Co O Pt O Co O Pt O Co O Pt O Co O Pt O Co O Pt O Co O Pt O Co O Pt O Co O Pt O Co O Pt O Co O Pt O Co O Pt O Co O Pt O Co O Pt O Co O Pt O Co O Pt O Co O Pt O Co O Pt O Co O Pt O Co O Pt O Co O Pt O Co O Pt O Co O Pt O Co O Pt", "substrate_atoms": 90, "positions_from_the_learned_potential_A": [[-0.15, 8.43, 6.71], [-8.66, 5.77, 6.7], [-2.75, 8.24, 6.54], [-5.61, 5.96, 6.54], [-7.25, 4.4, 8.38], [-4.41, 9.8, 8.38], [-5.69, 5.67, 8.53], [-2.85, 8.53, 8.53], [-4.13, 6.96, 8.72], [-1.28, 7.25, 8.73], [-5.59, 8.52, 10.61], [-2.76, 5.69, 10.6], [-2.87, 8.73, 10.55], [-5.7, 5.47, 10.55], [-1.36, 7.16, 12.34], [-4.2, 7.05, 12.35], [-2.82, 8.53, 12.63], [-5.65, 5.68, 12.63], [-4.31, 9.92, 12.66], [-7.13, 4.31, 12.59], [-5.67, 2.85, 14.81], [-8.48, 5.68, 14.81], [-2.82, 8.4, 14.49], [-5.68, 5.8, 14.49], [-7.09, 4.26, 16.3], [-4.28, 9.98, 16.25], [-5.71, 5.75, 16.93], [-2.75, 8.47, 16.93], [-4.25, 7.1, 16.37], [-1.37, 7.07, 16.32], [-5.83, 8.43, 6.71], [2.7, 5.77, 6.7], [-8.43, 8.24, 6.54], [0.06, 0.28, 6.54], [4.1, 4.4, 8.38], [1.27, 4.12, 8.38], [5.66, 5.67, 8.53], [2.82, 2.85, 8.53], [-9.8, 6.96, 8.72], [-6.96, 7.25, 8.73], [0.08, 2.84, 10.61], [-8.43, 5.69, 10.6], [2.81, 3.05, 10.55], [-5.7, 11.15, 10.55], [-7.03, 7.15, 12.34], [-9.88, 7.04, 12.34], [-8.5, 8.53, 12.6], [0.01, 0.01, 12.64], [1.38, 4.21, 12.56], [4.22, 4.31, 12.59], [-5.64, 8.5, 14.81], [2.87, 5.7, 14.87], [-8.53, 8.41, 14.45], [-0.14, 0.24, 14.51], [-7.12, 9.91, 16.28], [1.43, 4.26, 16.34], [-5.55, 11.27, 16.95], [-8.48, 8.51, 16.8], [-9.9, 7.14, 16.35], [-7.12, 7.14, 16.32], [-0.15, 2.75, 6.71], [-2.98, 5.77, 6.7], [-2.75, 2.55, 6.54], [0.06, 5.96, 6.54], [-1.57, 4.4, 8.38], [-4.41, 4.12, 8.38], [-0.02, 5.67, 8.53], [-2.85, 2.85, 8.53], [1.55, 6.96, 8.72], [-1.28, 1.56, 8.73], [-5.59, 2.84, 10.61], [2.92, 5.69, 10.6], [-2.87, 3.05, 10.55], [-0.03, 5.47, 10.55], [-1.36, 1.47, 12.27], [1.49, 7.06, 12.34], [-2.8, 2.84, 12.64], [0.03, 5.68, 12.6], [-4.28, 4.2, 12.66], [-1.46, 4.31, 12.59], [-0.0, 2.83, 14.86], [-2.84, 5.7, 14.81], [-2.67, 2.6, 14.51], [0.04, 5.8, 14.45], [-1.36, 4.3, 16.28], [-4.21, 4.23, 16.25], [0.0, 5.69, 16.8], [-2.93, 2.94, 16.95], [1.41, 7.07, 16.36], [-1.41, 1.42, 16.96], [0.06, 7.53, 29.3], [-0.31, 6.0, 28.38], [-0.68, 4.47, 27.34], [-0.67, 4.48, 25.37], [-0.67, 4.47, 23.37], [0.1, 7.5, 22.38], [-0.27, 5.98, 21.4], [-0.26, 5.98, 19.16], [0.81, 4.87, 29.3], [0.44, 3.35, 28.38], [0.08, 1.82, 27.34], [0.08, 1.82, 25.37], [0.07, 1.83, 23.35], [0.85, 4.85, 22.37], [0.49, 3.32, 21.39], [0.5, 3.34, 19.29], [-3.73, 3.74, 29.3], [-4.1, 2.21, 28.38], [1.22, 6.36, 27.34], [1.22, 6.37, 25.37], [1.24, 6.38, 23.37], [-3.68, 3.71, 22.37], [-4.07, 2.18, 21.39], [-4.06, 2.27, 19.17], [2.7, 6.77, 29.3], [2.33, 5.24, 28.38], [1.97, 3.71, 27.34], [1.97, 3.72, 25.37], [1.97, 3.73, 23.37], [2.75, 6.75, 22.34], [2.39, 5.21, 21.39], [2.37, 5.2, 19.29], [3.46, 4.12, 29.3], [-8.26, 8.27, 28.38], [-8.62, 6.74, 27.34], [-8.62, 6.75, 25.37], [-8.62, 6.76, 23.38], [3.51, 4.09, 22.37], [-8.2, 8.24, 21.4], [-8.22, 8.25, 19.16], [-1.84, 5.63, 29.3], [-2.21, 4.11, 28.38], [-2.57, 2.58, 27.34], [-2.57, 2.58, 25.37], [-2.55, 2.58, 23.36], [-1.79, 5.61, 22.38], [-2.15, 4.1, 21.39], [-2.23, 4.1, 19.15], [-1.08, 2.98, 29.3], [-1.45, 1.45, 28.38], [3.86, 5.61, 27.34], [3.87, 5.61, 25.37], [3.87, 5.63, 23.35], [-1.04, 2.95, 22.34], [-1.4, 1.43, 21.25], [-1.4, 1.43, 19.15], [-0.32, 0.33, 29.3], [-6.37, 10.17, 28.38], [-6.73, 8.64, 27.34], [-6.73, 8.65, 25.37], [-6.73, 8.65, 23.38], [-0.28, 0.3, 22.33], [-6.32, 10.12, 21.39], [-6.24, 10.13, 19.15], [-5.24, 9.04, 29.3], [-5.61, 7.52, 28.38], [-5.97, 5.99, 27.34], [-5.97, 5.99, 25.37], [-5.97, 6.0, 23.38], [-5.2, 9.02, 22.38], [-5.56, 7.5, 21.4], [-5.57, 7.45, 19.14], [1.57, 2.22, 29.3], [-10.15, 6.38, 28.38], [-4.84, 10.53, 27.34], [-4.84, 10.54, 25.37], [-4.85, 10.56, 23.37], [1.62, 2.19, 22.37], [-10.08, 6.36, 21.39], [-10.09, 6.27, 19.17], [-9.03, 5.25, 29.3], [-3.72, 9.41, 28.38], [-4.08, 7.88, 27.34], [-4.08, 7.89, 25.37], [-4.08, 7.9, 23.38], [-8.98, 5.23, 22.38], [-3.68, 9.4, 21.4], [-3.62, 9.33, 19.17], [-2.59, 8.28, 29.3], [-2.96, 6.76, 28.38], [-3.32, 5.23, 27.34], [-3.32, 5.23, 25.37], [-3.32, 5.24, 23.38], [-2.55, 8.26, 22.36], [-2.91, 6.72, 21.4], [-2.9, 6.77, 19.14], [-7.13, 7.15, 29.3], [-7.5, 5.62, 28.38], [-7.87, 4.09, 27.34], [-7.86, 4.1, 25.37], [-7.86, 4.11, 23.38], [-7.08, 7.12, 22.37], [-7.46, 5.59, 21.4], [-7.42, 5.6, 19.13], [-6.38, 4.49, 29.3], [-1.07, 8.65, 28.38], [-1.43, 7.12, 27.34], [-1.43, 7.13, 25.37], [-1.43, 7.14, 23.38], [-6.33, 4.47, 22.37], [-1.01, 8.63, 21.4], [-1.06, 8.62, 19.12], [-4.49, 6.39, 29.3], [-4.85, 4.86, 28.38], [-5.22, 3.33, 27.34], [-5.22, 3.34, 25.37], [-5.21, 3.35, 23.38], [-4.44, 6.36, 22.37], [-4.8, 4.83, 21.4], [-4.86, 4.9, 19.17]], "relaxed_positions_A": [[-0.15, 8.43, 6.71], [-8.66, 5.77, 6.7], [-2.75, 8.24, 6.54], [-5.61, 5.96, 6.54], [-7.25, 4.4, 8.38], [-4.41, 9.8, 8.38], [-5.69, 5.67, 8.53], [-2.85, 8.53, 8.53], [-4.13, 6.96, 8.72], [-1.28, 7.25, 8.73], [-5.59, 8.52, 10.61], [-2.76, 5.69, 10.6], [-2.87, 8.73, 10.55], [-5.7, 5.47, 10.55], [-1.36, 7.14, 12.34], [-4.2, 7.06, 12.32], [-2.81, 8.53, 12.66], [-5.64, 5.68, 12.66], [-4.28, 9.93, 12.67], [-7.11, 4.29, 12.58], [-5.67, 2.83, 14.89], [-8.48, 5.69, 14.88], [-2.81, 8.38, 14.49], [-5.68, 5.82, 14.49], [-7.08, 4.26, 16.35], [-4.29, 10.0, 16.29], [-5.73, 5.76, 17.01], [-2.75, 8.46, 17.01], [-4.24, 7.1, 16.42], [-1.36, 7.06, 16.37], [-5.83, 8.43, 6.71], [2.7, 5.77, 6.7], [-8.43, 8.24, 6.54], [0.06, 0.28, 6.54], [4.1, 4.4, 8.38], [1.27, 4.12, 8.38], [5.66, 5.67, 8.53], [2.82, 2.85, 8.53], [-9.8, 6.96, 8.72], [-6.96, 7.25, 8.73], [0.08, 2.84, 10.61], [-8.43, 5.69, 10.6], [2.81, 3.05, 10.55], [-5.7, 11.15, 10.55], [-7.04, 7.14, 12.34], [-9.88, 7.05, 12.32], [-8.49, 8.53, 12.64], [0.01, 0.01, 12.66], [1.41, 4.23, 12.56], [4.25, 4.29, 12.58], [-5.66, 8.51, 14.89], [2.87, 5.69, 14.97], [-8.54, 8.42, 14.46], [-0.17, 0.27, 14.49], [-7.12, 9.9, 16.36], [1.44, 4.26, 16.42], [-5.53, 11.26, 17.05], [-8.49, 8.52, 16.93], [-9.89, 7.14, 16.42], [-7.12, 7.14, 16.37], [-0.15, 2.75, 6.71], [-2.98, 5.77, 6.7], [-2.75, 2.55, 6.54], [0.06, 5.96, 6.54], [-1.57, 4.4, 8.38], [-4.41, 4.12, 8.38], [-0.02, 5.67, 8.53], [-2.85, 2.85, 8.53], [1.55, 6.96, 8.72], [-1.28, 1.56, 8.73], [-5.59, 2.84, 10.61], [2.92, 5.69, 10.6], [-2.87, 3.05, 10.55], [-0.03, 5.47, 10.55], [-1.36, 1.46, 12.23], [1.48, 7.07, 12.32], [-2.79, 2.82, 12.67], [0.04, 5.68, 12.64], [-4.25, 4.21, 12.67], [-1.44, 4.29, 12.58], [0.01, 2.84, 14.96], [-2.82, 5.7, 14.89], [-2.65, 2.57, 14.5], [0.04, 5.79, 14.46], [-1.36, 4.3, 16.36], [-4.19, 4.21, 16.3], [0.01, 5.69, 16.93], [-2.94, 2.95, 17.05], [1.4, 7.06, 16.42], [-1.4, 1.42, 17.09], [0.06, 7.53, 29.46], [-0.31, 6.01, 28.55], [-0.68, 4.47, 27.5], [-0.67, 4.48, 25.53], [-0.67, 4.46, 23.52], [0.09, 7.5, 22.53], [-0.28, 5.98, 21.53], [-0.28, 5.99, 19.27], [0.81, 4.88, 29.46], [0.44, 3.35, 28.55], [0.08, 1.82, 27.5], [0.08, 1.83, 25.53], [0.07, 1.83, 23.5], [0.85, 4.86, 22.5], [0.49, 3.32, 21.52], [0.5, 3.33, 19.35], [-3.73, 3.74, 29.46], [-4.1, 2.22, 28.55], [1.22, 6.37, 27.5], [1.22, 6.38, 25.53], [1.24, 6.37, 23.52], [-3.68, 3.71, 22.52], [-4.08, 2.18, 21.53], [-4.05, 2.28, 19.27], [2.7, 6.77, 29.46], [2.34, 5.25, 28.55], [1.97, 3.72, 27.5], [1.97, 3.72, 25.53], [1.97, 3.73, 23.52], [2.74, 6.75, 22.48], [2.38, 5.22, 21.52], [2.37, 5.21, 19.36], [3.46, 4.12, 29.46], [-8.26, 8.28, 28.55], [-8.62, 6.75, 27.5], [-8.62, 6.75, 25.53], [-8.62, 6.77, 23.54], [3.51, 4.08, 22.51], [-8.21, 8.24, 21.53], [-8.2, 8.24, 19.27], [-1.84, 5.64, 29.46], [-2.21, 4.11, 28.55], [-2.57, 2.58, 27.5], [-2.57, 2.59, 25.53], [-2.55, 2.58, 23.52], [-1.79, 5.61, 22.53], [-2.15, 4.11, 21.53], [-2.24, 4.09, 19.25], [-1.08, 2.98, 29.46], [-1.45, 1.46, 28.55], [3.86, 5.61, 27.5], [3.87, 5.62, 25.53], [3.87, 5.63, 23.5], [-1.05, 2.96, 22.48], [-1.4, 1.43, 21.39], [-1.41, 1.43, 19.31], [-0.32, 0.33, 29.46], [-6.37, 10.17, 28.55], [-6.73, 8.64, 27.5], [-6.73, 8.65, 25.53], [-6.74, 8.66, 23.54], [-0.27, 0.29, 22.48], [-6.33, 10.11, 21.53], [-6.24, 10.14, 19.25], [-5.24, 9.05, 29.46], [-5.61, 7.52, 28.55], [-5.97, 5.99, 27.5], [-5.97, 6.0, 25.53], [-5.97, 6.0, 23.53], [-5.2, 9.02, 22.53], [-5.56, 7.5, 21.55], [-5.58, 7.45, 19.2], [1.57, 2.22, 29.46], [-10.15, 6.38, 28.55], [-4.84, 10.54, 27.5], [-4.84, 10.54, 25.53], [-4.86, 10.57, 23.53], [1.62, 2.19, 22.51], [-10.08, 6.36, 21.53], [-10.11, 6.27, 19.27], [-9.03, 5.26, 29.46], [-3.72, 9.42, 28.55], [-4.08, 7.88, 27.5], [-4.08, 7.89, 25.53], [-4.08, 7.9, 23.53], [-8.98, 5.23, 22.53], [-3.68, 9.4, 21.54], [-3.61, 9.32, 19.23], [-2.59, 8.29, 29.46], [-2.96, 6.76, 28.55], [-3.32, 5.23, 27.5], [-3.32, 5.24, 25.53], [-3.32, 5.24, 23.53], [-2.55, 8.26, 22.51], [-2.92, 6.72, 21.55], [-2.9, 6.78, 19.2], [-7.13, 7.15, 29.46], [-7.5, 5.63, 28.55], [-7.87, 4.1, 27.5], [-7.86, 4.1, 25.53], [-7.86, 4.1, 23.53], [-7.09, 7.12, 22.52], [-7.47, 5.59, 21.55], [-7.41, 5.6, 19.2], [-6.38, 4.5, 29.46], [-1.07, 8.66, 28.55], [-1.43, 7.13, 27.5], [-1.43, 7.13, 25.53], [-1.44, 7.14, 23.54], [-6.33, 4.47, 22.51], [-1.01, 8.63, 21.55], [-1.07, 8.62, 19.19], [-4.49, 6.39, 29.46], [-4.85, 4.87, 28.55], [-5.22, 3.34, 27.5], [-5.22, 3.34, 25.53], [-5.21, 3.35, 23.53], [-4.45, 6.36, 22.51], [-4.8, 4.83, 21.54], [-4.86, 4.91, 19.23]], "largest_force_eV_per_A": 0.047}, "run_times": ["structure search with the learned potential PET-MAD and D3 (210 atoms): 867 s on 16 vCPUs (AMD EPYC).", "r²SCAN+rVV10 relaxation of a slab in our DFT code, 7 runs (90 to 210 atoms): 395 to 6,807 s each on 16 vCPUs (Intel Xeon).", "r²SCAN+rVV10 single point of a slab in our DFT code, 2 runs (210 atoms): 1,768 to 2,629 s each on 60 vCPUs (Intel Xeon).", "r²SCAN+rVV10 single point of a slab in our DFT code, 2 runs (90 atoms): 460 to 509 s each on 16 vCPUs (Intel Xeon).", "r²SCAN+rVV10 relaxation of a slab in our DFT code, 3 runs (120 to 210 atoms): 193 to 1,225 s each on 16 vCPUs (Intel Xeon).", "r²SCAN+rVV10 single point of a slab in our DFT code, 2 runs (120 atoms): 348 to 362 s each on 16 vCPUs (Intel Xeon).", "r²SCAN+rVV10 single point of a slab in our DFT code (210 atoms): 482 s on 60 vCPUs (AMD EPYC)."]}